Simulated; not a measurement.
{"formula": "C9H11N3O2S", "space_group": "Cc", "property": "spin–orbit splittings at the band edges", "method": {"name": "r²SCAN with spin–orbit coupling", "program": "dft", "known_error": "In our tests on 11 semiconductors with no atom heavier than tellurium, r²SCAN's split-off energies were typically 5% under the measured ones (in Carrier and Wei, arXiv:cond-mat/0403409), while its gaps are usually too narrow, and its spin splittings have had only one test against measurement (Sakano et al., arXiv:1205.3005)."}, "notes": ["The bands, and so the gap, were made self-consistent with spin–orbit coupling, with no atom moved.", "Coordinates of k are in the reciprocal axes of the conventional cell.", "The remaining notes are on the crystal's structure and ground state.", "In a crystal of molecules, the gap in r²SCAN+rVV10 was typically 35 to 45% narrower than by G₀W₀ in our tests."], "structure": {"cell": {"a": 17.499, "b": 4.653, "c": 12.188, "beta": 106.96}, "sites": [["C", "4a", 0, 0.0094, 0], ["C", "4a", 0.0726, 0.2858, 0.3969], ["C", "4a", 0.2079, 0.4134, 0.246], ["C", "4a", 0.2365, 0.3608, 0.1521], ["C", "4a", 0.2439, 0.38, 0.8248], ["C", "4a", 0.3003, 0.4821, 0.637], ["C", "4a", 0.3091, 0.2187, 0.8132], ["C", "4a", 0.3355, 0.2709, 0.716], ["C", "4a", 0.348, 0.02, 0.9016], ["H", "4a", 0.056, 0.3641, 0.3089], ["H", "4a", 0.0701, 0.4597, 0.4555], ["H", "4a", 0.1339, 0.2042, 0.4199], ["H", "4a", 0.1575, 0.2898, 0.2539], ["H", "4a", 0.1611, 0.056, 0.0976], ["H", "4a", 0.2217, 0.3367, 0.8976], ["H", "4a", 0.3226, 0.4773, 0.0644], ["H", "4a", 0.3268, -0.0122, 0.4775], ["H", "4a", 0.4151, -0.0204, 0.7617], ["H", "4a", 0.435, 0.2236, 0.5697], ["H", "4a", 0.4876, 0.4601, 0.3298], ["O", "4a", 0.2031, 0.1576, 0.0738], ["O", "4a", 0.396, 0.1164, 0.6974], ["N", "4a", 0.0166, 0.0624, 0.4036], ["N", "4a", 0.4077, 0.139, 0.3961], ["N", "4a", 0.4432, 0.2904, 0.4941], ["S", "4a", 0.047, 0.1398, 0.6293]], "relaxed_in": "r²SCAN+rVV10", "starting_structure": "a measured one from the Crystallography Open Database"}, "values": {"r²SCAN_gap_without_the_coupling_eV": 2.62, "r²SCAN_gap_with_the_coupling_eV": 2.62, "valence_top_at": "near k = (0.96, 0.46, 0.04)", "conduction_bottom_at": "near k = (0.02, 0.48, −0.02)", "valence_spin_splitting_meV": 5, "conduction_spin_splitting_meV": 0}, "ground_state": {"method": "r²SCAN+rVV10", "program": "dft", "energy_above_hull_meV_per_atom": 220, "magnetic_order": "none"}, "notes_on_the_results": {"notes": ["Without the coupling, neither edge is a threefold level that lies clear of the other bands, so no split-off energy is given.", "Spins at the valence edge: the band's two branches lie 4.9 meV apart. The edge lies 0.188 Å⁻¹ from the zone-boundary point k = (0.5, 0.5, 0), where time reversal makes them meet, and 12 meV higher than the band there. That is more than the splitting, so the edge has been moved by something else, and no linear coefficient describes it.", "Spins at the conduction edge: the band's two branches lie within 1 meV of each other. The edge lies 0.186 Å⁻¹ from the zone-boundary point k = (0.5, 0.5, 0), where time reversal makes them meet, and 24 meV lower than the band there. That is more than the splitting, so the edge has been moved by something else, and no linear coefficient describes it."]}, "run_times": {"this_property": ["r²SCAN single point, 2 runs (52 atoms): 12 s (25 k-points) and 14 s (96 k-points) on 16 vCPUs (AMD EPYC).", "r²SCAN single point with band energies, 3 runs (52 atoms, 25 k-points): from 13 s (bands at 17 k-points) to 29 s (bands at 63 k-points) on 16 vCPUs (AMD EPYC), summing to 59 s.", "r²SCAN+SOC single point with band energies (52 atoms, 25 k-points, with a search for the band edges over many further k-points): 74 s on 16 vCPUs (AMD EPYC).", "Together these used 42 vCPU-minutes."]}}